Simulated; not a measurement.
{"formula": "IrSe2", "space_group": "Pnma", "property": "formation and cohesive energy", "units": {"formation energy": "eV per atom", "cohesive energy": "eV per atom"}, "notes": ["The measured volume is a single paper's, mostly at room temperature, and other papers' can differ from it by 1 or 2%.", "These energies are for 0 K, without zero-point motion, and without spin–orbit coupling unless their method names it.", "The starting structure is a measured one from the Crystallography Open Database, with 24 atoms in the primitive cell.", "A method without structure_from relaxed the crystal itself. Its time sums all of its runs on this crystal, with any search of magnetic orders. A method with structure_from starts from that ground state, whose runs its time leaves out, and so does one with relaxed_again_from, which then relaxes the crystal by its own method. Runs on elements and free atoms, which many crystals share, are mostly left out too. Machines differ, so like runs' times can differ severalfold. K-points are counted before symmetry."], "calculated": {"the local density approximation": [{"method": "LDA", "program": "our DFT code", "notes": ["Its PAW files were made for PBE, and in tests two programs' LDA formation energies typically differed by 0.01 eV per atom, and by 0.02 in oxides."], "values": {"formation energy": -0.375}, "volume_above_measured_percent": -1.6, "vCPU_hours": 0.76, "longest_run": "Our DFT code, LDA single point (24 atoms, 128 k-points): 82 s on 4 vCPUs (AMD EPYC)"}], "GGAs": [{"method": "AM05", "program": "VASP 6.6.1", "values": {"formation energy": -0.343}, "volume_above_measured_percent": 0.3}, {"method": "BLYP", "program": "our DFT code", "values": {"formation energy": -0.286}, "volume_above_measured_percent": 11.5, "vCPU_hours": 0.66, "longest_run": "Our DFT code, BLYP single point (24 atoms, 20 k-points, spin-polarised): 56 s on 4 vCPUs (AMD EPYC)"}, {"method": "PBE", "program": "VASP 6.6.1", "values": {"formation energy": -0.335}, "volume_above_measured_percent": 4.6}, {"method": "PBE", "program": "our DFT code", "values": {"formation energy": -0.333}, "volume_above_measured_percent": 4.5, "vCPU_hours": 0.66, "longest_run": "Our DFT code, PBE single point (24 atoms, 128 k-points): 70 s on 4 vCPUs (AMD EPYC)"}, {"method": "PBEsol", "program": "our DFT code", "values": {"formation energy": -0.364}, "volume_above_measured_percent": 0.3, "vCPU_hours": 0.66, "longest_run": "Our DFT code, PBEsol single point (24 atoms, 128 k-points): 77 s on 4 vCPUs (AMD EPYC)"}, {"method": "PBEsol", "program": "VASP 6.6.1", "values": {"formation energy": -0.361}, "volume_above_measured_percent": 0.4}, {"method": "revPBE", "program": "our DFT code", "values": {"formation energy": -0.261}, "volume_above_measured_percent": 6.2, "vCPU_hours": 0.63, "longest_run": "Our DFT code, revPBE single point (24 atoms, 128 k-points): 77 s on 4 vCPUs (AMD EPYC)"}, {"method": "RPBE", "program": "our DFT code", "values": {"formation energy": -0.24}, "volume_above_measured_percent": 6.9, "vCPU_hours": 0.69, "longest_run": "Our DFT code, RPBE single point (24 atoms, 128 k-points): 83 s on 4 vCPUs (AMD EPYC)"}], "GGAs with dispersion forces": [{"method": "BEEF-vdW", "program": "VASP 6.6.1", "values": {"formation energy": -0.286}, "volume_above_measured_percent": 6.3}, {"method": "optB86b-vdW", "program": "VASP 6.6.1", "values": {"formation energy": -0.32}, "volume_above_measured_percent": 2.9}, {"method": "optB88-vdW", "program": "VASP 6.6.1", "values": {"formation energy": -0.33}, "volume_above_measured_percent": 5.2}, {"method": "PBE+D3", "program": "our DFT code", "values": {"formation energy": -0.342}, "volume_above_measured_percent": 0.9, "vCPU_hours": 0.94, "longest_run": "Our DFT code, PBE+D3 single point (24 atoms, 128 k-points): 71 s on 4 vCPUs (AMD EPYC)"}, {"method": "rev-vdW-DF2", "program": "VASP 6.6.1", "values": {"formation energy": -0.323}, "volume_above_measured_percent": 3.0}, {"method": "revPBE+D3", "program": "our DFT code", "values": {"formation energy": -0.334}, "volume_above_measured_percent": -0.8, "vCPU_hours": 0.63, "longest_run": "Our DFT code, revPBE+D3 single point (24 atoms, 20 k-points, spin-polarised): 75 s on 4 vCPUs (AMD EPYC)"}, {"method": "rVV10", "program": "VASP 6.6.1", "values": {"formation energy": -0.29}, "volume_above_measured_percent": 8.2}, {"method": "vdW-DF-cx", "program": "VASP 6.6.1", "values": {"formation energy": -0.321}, "volume_above_measured_percent": 1.4}, {"method": "vdW-DF2", "program": "VASP 6.6.1", "values": {"formation energy": -0.293}, "volume_above_measured_percent": 15.6}, {"method": "vdW-DF3-opt2", "program": "VASP 6.6.1", "values": {"formation energy": -0.327}, "volume_above_measured_percent": 2.7}], "meta-GGAs": [{"method": "LAK", "program": "VASP 6.6.1", "values": {"formation energy": -0.387}, "volume_above_measured_percent": 6.2}, {"method": "MS2", "program": "VASP 6.6.1", "values": {"formation energy": -0.31}, "volume_above_measured_percent": 0.5}, {"method": "OFR2", "program": "VASP 6.6.1", "notes": ["In our tests this functional took one or more elements, which it isn't run on, to energies that seem too low by over 0.1 eV per atom. A compound could do the same."], "values": {"formation energy": -0.392}, "volume_above_measured_percent": 1.0}, {"method": "revTPSS", "program": "VASP 6.6.1", "notes": ["In our tests this functional took one or more elements, which it isn't run on, to energies that seem too low by over 0.1 eV per atom. A compound could do the same."], "values": {"formation energy": -0.268}, "volume_above_measured_percent": 1.3}, {"method": "r²SCAN", "program": "our DFT code", "values": {"formation energy": -0.416, "cohesive energy": 4.48}, "volume_above_measured_percent": 2.4, "vCPU_hours": 0.69, "longest_run": "Our DFT code, r²SCAN single point with band energies (24 atoms, 48 k-points, bands at 83 k-points): 45 s on 16 vCPUs (Intel Xeon)"}, {"method": "r²SCAN", "program": "VASP 6.6.1", "values": {"formation energy": -0.42, "cohesive energy": 4.47}, "volume_above_measured_percent": 2.4}, {"method": "r²SCAN", "program": "ABINIT 10.8.3", "values": {"formation energy": -0.41}, "volume_above_measured_percent": 2.6}, {"method": "r²SCAN+D3", "program": "our DFT code", "values": {"formation energy": -0.425}, "volume_above_measured_percent": 0.9, "vCPU_hours": 0.55, "longest_run": "Our DFT code, r²SCAN+D3 single point (24 atoms, 80 k-points): 76 s on 4 vCPUs (AMD EPYC)"}, {"method": "r²SCAN+D4", "program": "our DFT code", "values": {"formation energy": -0.423}, "volume_above_measured_percent": 1.3, "vCPU_hours": 0.59, "longest_run": "Our DFT code, r²SCAN+D4 single point (24 atoms, 20 k-points, spin-polarised): 84 s on 4 vCPUs (AMD EPYC)"}, {"method": "r²SCAN+rVV10", "program": "our DFT code", "values": {"formation energy": -0.414, "cohesive energy": 4.75}, "volume_above_measured_percent": 1.2, "vCPU_hours": 0.76, "longest_run": "Our DFT code, r²SCAN+rVV10 single point (24 atoms, 20 k-points, spin-polarised): 88 s on 4 vCPUs (AMD EPYC)"}, {"method": "r²SCAN-L", "program": "VASP 6.6.1", "notes": ["In our tests this functional took one or more elements, which it isn't run on, to energies that seem too low by over 0.1 eV per atom. A compound could do the same."], "values": {"formation energy": -0.374}, "volume_above_measured_percent": 4.4}, {"method": "SCAN", "program": "VASP 6.6.1", "values": {"formation energy": -0.408}, "volume_above_measured_percent": 0.7}, {"method": "r²SCAN+rVV10, corrected for spin–orbit coupling", "program": "our DFT code", "structure_from": "r²SCAN+rVV10", "spin_orbit_shift_from": {"formation energy": "r²SCAN+rVV10+SOC in our DFT code"}, "values": {"formation energy": -0.407}, "vCPU_hours": 0.15, "longest_run": "Our DFT code, r²SCAN+rVV10+SOC single point with band energies (24 atoms, 30 k-points, bands at 14 k-points): 34 s on 16 vCPUs (AMD EPYC)"}, {"method": "r²SCAN, corrected for spin–orbit coupling", "program": "our DFT code", "structure_from": "r²SCAN", "spin_orbit_shift_from": {"formation energy": "r²SCAN+SOC in our DFT code"}, "values": {"formation energy": -0.41}, "vCPU_hours": 0.14, "longest_run": "Our DFT code, r²SCAN+SOC single point with band energies (24 atoms, 30 k-points, bands at 14 k-points): 32 s on 16 vCPUs (AMD EPYC)"}], "hybrid functionals": [{"method": "B3LYP", "program": "our DFT code", "values": {"formation energy": -0.432}, "volume_above_measured_percent": 6.6, "vCPU_hours": 8.4, "longest_run": "Our DFT code, B3LYP single point (24 atoms, 18 k-points): 4.7 min on 16 vCPUs (AMD EPYC)"}, {"method": "HSE06", "program": "our DFT code", "values": {"formation energy": -0.492}, "volume_above_measured_percent": 0.6, "vCPU_hours": 10, "longest_run": "Our DFT code, HSE06 relaxation (24 atoms, 18 k-points, 8 steps): 5.5 min on 16 vCPUs (Intel Xeon)"}, {"method": "HSE06", "program": "VASP 6.6.1", "values": {"formation energy": -0.501}, "volume_above_measured_percent": 0.5}, {"method": "HSE06+D3", "program": "our DFT code", "values": {"formation energy": -0.509}, "volume_above_measured_percent": -3.2, "vCPU_hours": 8.7, "longest_run": "Our DFT code, HSE06 single point (24 atoms, 42 k-points): 4.7 min on 32 vCPUs (Intel Xeon)"}, {"method": "HSEsol", "program": "our DFT code", "values": {"formation energy": -0.536}, "volume_above_measured_percent": -1.7, "vCPU_hours": 17, "longest_run": "Our DFT code, HSEsol relaxation (24 atoms, 18 k-points, 7 steps): 11 min on 16 vCPUs (AMD EPYC)"}, {"method": "PBE0", "program": "our DFT code", "values": {"formation energy": -0.512}, "volume_above_measured_percent": 0.7, "vCPU_hours": 9.4, "longest_run": "Our DFT code, PBE0 single point (24 atoms, 18 k-points, spin-polarised): 7.9 min on 32 vCPUs (AMD EPYC)"}, {"method": "r²SCAN0", "program": "our DFT code", "values": {"formation energy": -0.569}, "volume_above_measured_percent": -0.2, "vCPU_hours": 6.0, "longest_run": "Our DFT code, r²SCAN0 single point (24 atoms, 18 k-points, spin-polarised): 3.7 min on 32 vCPUs (AMD EPYC)"}, {"method": "r²SCANh", "program": "our DFT code", "values": {"formation energy": -0.475}, "volume_above_measured_percent": 1.3, "vCPU_hours": 7.8, "longest_run": "Our DFT code, r²SCANh single point (24 atoms, 42 k-points): 4.1 min on 32 vCPUs (Intel Xeon)"}, {"method": "HSE06, corrected for spin–orbit coupling", "program": "our DFT code", "structure_from": "HSE06", "spin_orbit_shift_from": {"formation energy": "r²SCAN+SOC in our DFT code"}, "values": {"formation energy": -0.484}, "vCPU_hours": 3.2, "longest_run": "Our DFT code, HSE06+SOC single point with band energies (24 atoms, 15 k-points, bands at 3 k-points): 23 min on 8 vCPUs (Intel Xeon)"}]}}